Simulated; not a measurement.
{"series": "on hydroxylated monoclinic ZrO₂(-111), with 2.3 terminal OH, 2.3 bridging OH and 2.3 H₂O per nm²: MCl₄ binds at O–H and loses Cl as HCl", "what_changes": "the central atom M", "about": "These values are gathered from the members' own records, and the series may have further members that aren't given here. A pair of members is compared in the methods that have both. The methods disagree on it if two put it in opposite orders, each by more than any stated margin, and it's otherwise too close to tell if one is within that margin. Signs are counted likewise. A percentage is null where the mean size is within the margin. Agreement between methods doesn't show that they're right.", "quantities": [{"quantity": "the barrier from the lowest earlier minimum on the surface to the saddle, in eV", "methods_and_checks": ["Plane-wave PAW DFT on slabs in VASP 6.6.1, with no zero-point terms. A learned potential proposed the structures, r²SCAN+rVV10 converged them, and any other method is a single point on those. This sort of step missed our check against measurements. Against 4 measured apparent activation energies, of silanes with silica's OH and of water with Al–CH₃, with zero-point terms added, r²SCAN+rVV10 was off by 0.27 eV on average (31% of their mean size), and too low in 2. On the same structures the error was 0.26 eV (30%) in HSE06-D3(BJ), 0.28 eV (33%) in rev-vdW-DF2, 0.48 eV (56%) in RPBE. Of 5 differences over 0.3 eV between those cases, r²SCAN+rVV10 had the right sign in 3, and was off by 0.45 eV (55%) on average. One reference was measured in supercritical CO₂, and one is our slope through two measured rates. No barrier of a metal precursor, or on a nitride, was checked. As a rough test of energies, one molecule's ligand exchanges in r²SCAN+rVV10 released this share of a whole cycle's measured heat, which includes the film's condensation: 72% for Al₂O₃. These checks, and any counts of repeated searches, are from calculations in our DFT code, another code. On our DFT code's structures for 81 cases, VASP's barriers and energies differed from that code's by a mean 0.016 eV in r²SCAN+rVV10 (1.4% of their mean size), by 0.009 eV or less in HSE06-D3(BJ) and RPBE (under 1%), and by 0.031 eV in rev-vdW-DF2 (3%). In the 38 quickest of 64 cases that were repeated whole, r²SCAN+rVV10's values differed by a median 0.013 eV (1%). But three of those searches ended with another path or site, and had values up to fourfold, or 1.5 eV, apart. RPBE has no dispersion term, so can put a state that dispersion binds, as it does a large adsorbed molecule, far too high. The methods' agreement is therefore also counted without it."], "agreement": {"margin": 0.03, "all methods but RPBE": {"on_each_pair's_order": {"agree": 3, "disagree": 0}}, "all methods": {"on_each_pair's_order": {"agree": 3, "disagree": 0}}, "HSE06-D3(BJ) against r²SCAN+rVV10": {"on_each_pair's_order": {"agree": 3, "disagree": 0}, "mean_difference": 0.0, "mean_absolute_difference_as_percent_of_the_mean_size": 2.6}, "rev-vdW-DF2 against r²SCAN+rVV10": {"on_each_pair's_order": {"agree": 3, "disagree": 0}, "mean_difference": -0.177, "mean_absolute_difference_as_percent_of_the_mean_size": 13.8}, "RPBE against r²SCAN+rVV10": {"on_each_pair's_order": {"agree": 3, "disagree": 0}, "mean_difference": -0.623, "mean_absolute_difference_as_percent_of_the_mean_size": 48.7}}}, {"quantity": "the largest rise on the whole way from the reactants to the products, any desorption included, in eV", "methods_and_checks": ["Plane-wave PAW DFT on slabs in VASP 6.6.1, with no zero-point terms. A learned potential proposed the structures, r²SCAN+rVV10 converged them, and any other method is a single point on those. This sort of step missed our check against measurements. Against 4 measured apparent activation energies, of silanes with silica's OH and of water with Al–CH₃, with zero-point terms added, r²SCAN+rVV10 was off by 0.27 eV on average (31% of their mean size), and too low in 2. On the same structures the error was 0.26 eV (30%) in HSE06-D3(BJ), 0.28 eV (33%) in rev-vdW-DF2, 0.48 eV (56%) in RPBE. Of 5 differences over 0.3 eV between those cases, r²SCAN+rVV10 had the right sign in 3, and was off by 0.45 eV (55%) on average. One reference was measured in supercritical CO₂, and one is our slope through two measured rates. No barrier of a metal precursor, or on a nitride, was checked. As a rough test of energies, one molecule's ligand exchanges in r²SCAN+rVV10 released this share of a whole cycle's measured heat, which includes the film's condensation: 72% for Al₂O₃. These checks, and any counts of repeated searches, are from calculations in our DFT code, another code. On our DFT code's structures for 81 cases, VASP's barriers and energies differed from that code's by a mean 0.016 eV in r²SCAN+rVV10 (1.4% of their mean size), by 0.009 eV or less in HSE06-D3(BJ) and RPBE (under 1%), and by 0.031 eV in rev-vdW-DF2 (3%). In the 38 quickest of 64 cases that were repeated whole, r²SCAN+rVV10's values differed by a median 0.013 eV (1%). But three of those searches ended with another path or site, and had values up to fourfold, or 1.5 eV, apart. RPBE has no dispersion term, so can put a state that dispersion binds, as it does a large adsorbed molecule, far too high. The methods' agreement is therefore also counted without it."], "agreement": {"margin": 0.03, "all methods but RPBE": {"on_each_pair's_order": {"agree": 3, "disagree": 0}}, "all methods": {"on_each_pair's_order": {"agree": 2, "disagree": 1}}, "HSE06-D3(BJ) against r²SCAN+rVV10": {"on_each_pair's_order": {"agree": 3, "disagree": 0}, "mean_difference": 0.01, "mean_absolute_difference_as_percent_of_the_mean_size": 1.8}, "rev-vdW-DF2 against r²SCAN+rVV10": {"on_each_pair's_order": {"agree": 3, "disagree": 0}, "mean_difference": -0.177, "mean_absolute_difference_as_percent_of_the_mean_size": 13.8}, "RPBE against r²SCAN+rVV10": {"on_each_pair's_order": {"agree": 2, "disagree": 1}, "mean_difference": -0.303, "mean_absolute_difference_as_percent_of_the_mean_size": 31.5}}}, {"quantity": "the saddle's energy from the gas, in eV", "methods_and_checks": ["Plane-wave PAW DFT on slabs in VASP 6.6.1, with no zero-point terms. A learned potential proposed the structures, r²SCAN+rVV10 converged them, and any other method is a single point on those. This sort of step missed our check against measurements. Against 4 measured apparent activation energies, of silanes with silica's OH and of water with Al–CH₃, with zero-point terms added, r²SCAN+rVV10 was off by 0.27 eV on average (31% of their mean size), and too low in 2. On the same structures the error was 0.26 eV (30%) in HSE06-D3(BJ), 0.28 eV (33%) in rev-vdW-DF2, 0.48 eV (56%) in RPBE. Of 5 differences over 0.3 eV between those cases, r²SCAN+rVV10 had the right sign in 3, and was off by 0.45 eV (55%) on average. One reference was measured in supercritical CO₂, and one is our slope through two measured rates. No barrier of a metal precursor, or on a nitride, was checked. As a rough test of energies, one molecule's ligand exchanges in r²SCAN+rVV10 released this share of a whole cycle's measured heat, which includes the film's condensation: 72% for Al₂O₃. These checks, and any counts of repeated searches, are from calculations in our DFT code, another code. On our DFT code's structures for 81 cases, VASP's barriers and energies differed from that code's by a mean 0.016 eV in r²SCAN+rVV10 (1.4% of their mean size), by 0.009 eV or less in HSE06-D3(BJ) and RPBE (under 1%), and by 0.031 eV in rev-vdW-DF2 (3%). In the 38 quickest of 64 cases that were repeated whole, r²SCAN+rVV10's values differed by a median 0.013 eV (1%). But three of those searches ended with another path or site, and had values up to fourfold, or 1.5 eV, apart. RPBE has no dispersion term, so can put a state that dispersion binds, as it does a large adsorbed molecule, far too high. The methods' agreement is therefore also counted without it."], "agreement": {"margin": 0.03, "all methods but RPBE": {"on_each_pair's_order": {"agree": 2, "disagree": 1}}, "all methods": {"on_each_pair's_order": {"agree": 2, "disagree": 1}}, "HSE06-D3(BJ) against r²SCAN+rVV10": {"on_each_pair's_order": {"agree": 2, "disagree": 1}, "mean_difference": -0.17, "mean_absolute_difference_as_percent_of_the_mean_size": 18.0}, "rev-vdW-DF2 against r²SCAN+rVV10": {"on_each_pair's_order": {"agree": 3, "disagree": 0}, "mean_difference": 0.257, "mean_absolute_difference_as_percent_of_the_mean_size": 27.1}, "RPBE against r²SCAN+rVV10": {"on_each_pair's_order": {"agree": 3, "disagree": 0}, "mean_difference": 1.75, "mean_absolute_difference_as_percent_of_the_mean_size": 185.2}}}, {"quantity": "the adsorption energy, in eV", "methods_and_checks": ["Plane-wave PAW DFT on slabs in VASP 6.6.1, with no zero-point terms. A learned potential proposed the structures, r²SCAN+rVV10 converged them, and any other method is a single point on those. This sort of step missed our check against measurements. Against 4 measured apparent activation energies, of silanes with silica's OH and of water with Al–CH₃, with zero-point terms added, r²SCAN+rVV10 was off by 0.27 eV on average (31% of their mean size), and too low in 2. On the same structures the error was 0.26 eV (30%) in HSE06-D3(BJ), 0.28 eV (33%) in rev-vdW-DF2, 0.48 eV (56%) in RPBE. Of 5 differences over 0.3 eV between those cases, r²SCAN+rVV10 had the right sign in 3, and was off by 0.45 eV (55%) on average. One reference was measured in supercritical CO₂, and one is our slope through two measured rates. No barrier of a metal precursor, or on a nitride, was checked. As a rough test of energies, one molecule's ligand exchanges in r²SCAN+rVV10 released this share of a whole cycle's measured heat, which includes the film's condensation: 72% for Al₂O₃. These checks, and any counts of repeated searches, are from calculations in our DFT code, another code. On our DFT code's structures for 81 cases, VASP's barriers and energies differed from that code's by a mean 0.016 eV in r²SCAN+rVV10 (1.4% of their mean size), by 0.009 eV or less in HSE06-D3(BJ) and RPBE (under 1%), and by 0.031 eV in rev-vdW-DF2 (3%). In the 38 quickest of 64 cases that were repeated whole, r²SCAN+rVV10's values differed by a median 0.013 eV (1%). But three of those searches ended with another path or site, and had values up to fourfold, or 1.5 eV, apart. RPBE has no dispersion term, so can put a state that dispersion binds, as it does a large adsorbed molecule, far too high. The methods' agreement is therefore also counted without it."], "agreement": {"margin": 0.03, "all methods but RPBE": {"on_each_pair's_order": {"agree": 3, "disagree": 0}}, "all methods": {"on_each_pair's_order": {"agree": 3, "disagree": 0}}, "HSE06-D3(BJ) against r²SCAN+rVV10": {"on_each_pair's_order": {"agree": 3, "disagree": 0}, "mean_difference": -0.167, "mean_absolute_difference_as_percent_of_the_mean_size": 7.5}, "rev-vdW-DF2 against r²SCAN+rVV10": {"on_each_pair's_order": {"agree": 3, "disagree": 0}, "mean_difference": 0.43, "mean_absolute_difference_as_percent_of_the_mean_size": 19.3}, "RPBE against r²SCAN+rVV10": {"on_each_pair's_order": {"agree": 3, "disagree": 0}, "mean_difference": 2.37, "mean_absolute_difference_as_percent_of_the_mean_size": 106.6}}}, {"quantity": "the reaction energy, in eV"}]}